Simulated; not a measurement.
{"formula": "MgZnGa", "space_group": "C2/m", "property": "Bader charges", "method": {"name": "r²SCAN, with Bader's analysis of the density", "program": "our DFT code", "known_error": "In our tests on over 100 crystals, our DFT code's and VASP's mean charges of an element differed by 0.01 e in the median, and by about 0.3 e at most, in perchlorates, where our DFT code's match a calculation with all the electrons."}, "notes": ["A Bader charge is not an oxidation state: in a salt it's usually smaller, and in an alloy it also counts how the atoms share the space.", "Our own script averages the atoms' charges, and gives any maximum of the density on a bond between two like atoms of a non-metal or metalloid to those atoms.", "Electrons between the atoms, as in an electride, count as an atom's unless the density has a maximum there."], "values": {"mean_charges_e": {"Mg": 1.58, "Zn": -0.67, "Ga": -0.91}, "mean_basin_volumes_Å3": {"Mg": 6.7, "Zn": 21.2, "Ga": 24.4}}, "structure": {"cell": {"a": 10.11, "b": 4.242, "c": 6.534, "beta": 131.62}, "sites": [["Mg", "4i", 0.0448, 0, 0.2963], ["Zn", "4i", 0.338, 0, 0.2935], ["Ga", "4i", 0.3369, 0, 0.8798]], "relaxed_in": "r²SCAN", "starting_structure": "a calculated one from the Alexandria database"}, "ground_state": {"method": "r²SCAN", "program": "our DFT code", "energy_above_hull_meV_per_atom": 37, "magnetic_order": "none"}, "run_times": {"this_property": ["Our DFT code, r²SCAN single point with Bader charges (6 atoms, 900 k-points): 32 s on 4 vCPUs (AMD EPYC)."]}}